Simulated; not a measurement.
{"formula": "C12H16N6O20Zn", "space_group": "P-1", "property": "band gap", "method": {"name": "HSE06, without phonons or spin–orbit coupling, but for the values that name the coupling", "program": "dft", "known_error": ""}, "notes": ["HSE06's band edges were sought on its k-mesh, at points where the ground state's bands lie at or near their edges, and where its own levels pointed to a narrower gap. So a place that symmetry doesn't fix is usually taken from those bands, and is only rough.", "Coordinates of k are in the reciprocal axes of the conventional cell."], "structure": {"cell": {"a": 7.614, "b": 8.176, "c": 8.701, "alpha": 90.31, "beta": 81.14, "gamma": 73.45}, "sites": [["Zn", "1a", 0, 0, 0], ["C", "2i", 0.2866, 0.5116, 0.6501], ["C", "2i", 0.3162, 0.6645, 0.6026], ["C", "2i", 0.4003, 0.4132, 0.7438], ["C", "2i", 0.4235, 0.3826, 0.2637], ["C", "2i", 0.4449, 0.543, 0.2033], ["C", "2i", 0.4594, 0.7187, 0.6464], ["O", "2i", 0.0159, 0.9948, 0.7561], ["O", "2i", -0.0018, 0.7422, 0.0237], ["O", "2i", 0.0664, 0.7223, 0.4732], ["O", "2i", 0.1379, 0.4213, 0.1886], ["O", "2i", 0.2511, 0.8829, 0.4376], ["O", "2i", 0.2801, 0.9135, 0.9527], ["O", "2i", 0.295, 0.1648, 0.2325], ["O", "2i", 0.3026, 0.1825, 0.6868], ["O", "2i", 0.342, 0.6342, 0.1199], ["O", "2i", 0.4107, 0.1893, 0.9026], ["N", "2i", 0.2027, 0.7628, 0.4992], ["N", "2i", 0.277, 0.3181, 0.2257], ["N", "2i", 0.3692, 0.2515, 0.7794], ["H", "2i", 0.0267, 0.3173, 0.0642], ["H", "2i", 0.0892, 0.0695, 0.7163], ["H", "2i", 0.0935, -0.0268, 0.2951], ["H", "2i", 0.1088, 0.6701, 0.0595], ["H", "2i", 0.1764, 0.4692, 0.6137], ["H", "2i", 0.3447, 1.0011, 0.9424], ["H", "2i", 0.3381, 0.8269, 0.021], ["H", "2i", 0.4812, 0.8383, 0.6086]], "relaxed_in": "r²SCAN+rVV10", "starting_structure": "a measured one from the Crystallography Open Database"}, "values": {"band_gap_eV": 2.72, "gap_type": "indirect", "valence_top_at": "near k = (0.33, −0.25, 0)", "conduction_bottom_at": "zone-boundary point k = (0, 0, 0.5)", "least_direct_gap_eV": 2.76, "least_direct_gap_at": "Γ", "band_gap_with_spin_orbit_eV": 2.72}, "ground_state": {"method": "r²SCAN+rVV10", "program": "dft", "energy_above_hull_meV_per_atom": 485, "band_gap_eV": 2.01, "magnetic_order": "none"}, "notes_on_the_results": {"notes": ["Spin–orbit coupling doesn't change the gap in r²SCAN on this structure, and so is taken not to change HSE06's.", "The remaining notes are on the crystal's structure and ground state.", "Its volume ends 8% smaller than in the measured structure from which it began. The calculation leaves out thermal and zero-point expansion."]}, "run_times": {"this_property": ["HSE06 single point with band energies (55 atoms, 3×3×3 k-mesh, bands at 8 k-points): 24 s on 32 vCPUs (AMD EPYC).", "r²SCAN single point, 2 runs (55 atoms): 8 s (3×3×3 k-mesh) and 23 s (96 k-points) on 16 vCPUs (AMD EPYC).", "r²SCAN single point with band energies, 2 runs (55 atoms, 3×3×3 k-mesh): 30 s (bands at 45 k-points) and 40 s (bands at 108 k-points) on 16 vCPUs.", "r²SCAN+SOC single point with band energies (55 atoms, 3×3×3 k-mesh, with a search for the band edges over many further k-points): 32 s on 16 vCPUs (AMD EPYC).", "Together these used 48 vCPU-minutes.", "Of these, the runs added for a study of the band edges with spin–orbit coupling (methods run: r²SCAN, r²SCAN+SOC) used 35 vCPU-minutes.", "A calculation may also rest on runs that weren't added for it."]}}